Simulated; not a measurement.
{"formula": "Y3O4Br", "space_group": "Cmcm", "property": "refractive index and optical absorption", "method": {"name": "r²SCAN by independent particles, moved to HSE06's gap, without excitons, local fields, phonons or spin–orbit coupling", "program": "dft", "known_error": "In our tests on 54 crystals with direct gaps over 1.2 eV, it missed the refractive index measured below the gap by 3% on average, while Abbe numbers were about a quarter too high, and absorption near the edge was often only half the measured."}, "notes": ["The remaining notes are on the crystal's structure and ground state.", "The gap in r²SCAN is typically 20 to 30% too narrow, by our tests."], "structure": {"cell": {"a": 4.064, "b": 11.721, "c": 11.616}, "sites": [["Y", "4c", 0, 0.3819, 0.25], ["Y", "8f", 0, 0.3141, 0.603], ["O", "4c", 0, 0.5666, 0.25], ["O", "4c", 0, 0.809, 0.25], ["O", "8f", 0, 0.27, 0.0896], ["Br", "4a", 0, 0, 0]], "relaxed_in": "r²SCAN", "starting_structure": "a calculated one from the Materials Project"}, "values": {"refractive_index_at_long_wavelengths": 1.91, "electronic_permittivity": 3.65, "refractive_index_at_589_nm": 1.94, "refractive_index_at_589_nm_by_polarisation": {"along a": 1.95, "along b": 1.94, "along c": 1.94}, "birefringence_at_long_wavelengths": 0.011, "birefringence_at_589_nm": 0.013, "abbe_number": 42, "onset_of_direct_absorption_at_1_per_μm_eV": 6.09, "onset_above_band_gap_eV": 0.31, "onset_of_direct_absorption_at_10_per_μm_eV": 6.57, "direct_absorption_at_589_nm_per_μm": 0, "efficiency_of_an_ideal_solar_cell_0.5_μm_thick_by_direct_absorption_percent": 0.0}, "ground_state": {"method": "r²SCAN", "program": "dft", "energy_above_hull_meV_per_atom": 0, "magnetic_order": "none"}, "notes_on_the_results": {"notes": ["Every transition is moved up by 0.81 eV, which makes the least direct gap 5.78 eV, as in HSE06. That is also its band gap.", "The transition across r²SCAN's least direct gap, at Γ, is weak: its Kane energy 2|p|²/m is 0.04 eV, as a mean over polarisations (0.12 along a, 0.00 along b and 0.00 along c). The first transition at that point whose mean Kane energy is 1 eV or more lies 0.22 eV higher.", "Direct absorption that is under 1 per μm, but can still matter in a thick piece, begins at the least direct gap of 5.78 eV.", "Some polarisation reaches 1 per μm at 6.01 eV, and at 6.19 eV all of them do, a spread of 0.18 eV. By axis, it is first reached at 6.16 eV along a, 6.19 eV along b and 6.01 eV along c.", "Up to 13 eV, the mean ε₂, smoothed, has a peak of 6.7 at 9.4 eV.", "The onsets share the error of HSE06's gap. In our tests on crystals other than halides to which it gave 4 to 6 eV, HSE06 missed 14 measured band gaps by 0.4 eV on average, nearly always too narrow, and 28 edges of absorption by as much, either way."]}, "run_times": {"this_property": ["HSE06 single point with band energies (16 atoms, 24 k-points, bands at 4 k-points): 20 s on 16 vCPUs (AMD EPYC).", "r²SCAN single point with independent-particle optics, 2 runs (16 atoms, 80 k-points): 18 s (1 k-point for the optics, 64 empty bands) and 4.9 min (86 empty bands) on 4 vCPUs (AMD EPYC).", "Together these used 26 vCPU-minutes."]}}